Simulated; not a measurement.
{"formula": "RhAu5", "space_group": "Amm2", "property": "Bader charges", "method": {"name": "r²SCAN, with Bader's analysis of the density", "program": "our DFT code", "known_error": "In our tests on over 100 crystals, our DFT code's and VASP's mean charges of an element differed by 0.01 e in the median, and by about 0.3 e at most, in perchlorates, where our DFT code's match a calculation with all the electrons."}, "notes": ["Sites are numbered by element in the order of the structure's list, and are given only where an element's atoms differ by 0.05 e or more.", "A Bader charge is not an oxidation state: in a salt it's usually smaller, and in an alloy it also counts how the atoms share the space.", "Our own script averages the atoms' charges, and gives any maximum of the density on a bond between two like atoms of a non-metal or metalloid to those atoms.", "Electrons between the atoms, as in an electride, count as an atom's unless the density has a maximum there.", "The values leave out spin–orbit coupling.", "The remaining notes are on the crystal's structure and ground state.", "The magnetic orders were compared without spin–orbit coupling, which is strong on Rh, and can change which is lowest.", "r²SCAN can give a metal moments that are too large, or that the real one lacks, and can choose the wrong order."], "caution": "The crystal's structure or ground state is in some doubt; see the notes after the results.", "values": {"mean_charges_e": {"Rh": 0.15, "Au": -0.03}, "charges_of_unlike_sites_e": {"Au1": -0.05, "Au2": -0.05, "Au3": 0.01, "Au4": -0.06, "Au5": 0.0}, "mean_basin_volumes_Å3": {"Rh": 15.4, "Au": 17.3}}, "structure": {"cell": {"a": 4.813, "b": 2.825, "c": 14.961}, "sites": [["Rh", "2a", 0, 0, 0], ["Au", "2a", 0, 0, 0.3355], ["Au", "2a", 0, 0, 0.6619], ["Au", "2b", 0.5, 0, 0.2228], ["Au", "2b", 0.5, 0, 0.553], ["Au", "2b", 0.5, 0, 0.8902]], "relaxed_in": "r²SCAN", "starting_structure": "a calculated one from the Alexandria database"}, "ground_state": {"method": "r²SCAN", "program": "our DFT code", "energy_above_hull_meV_per_atom": 95, "magnetic_order": "antiferromagnetic", "kind_of_order_is_decided_in_this_method": false}, "notes_on_the_results": {"notes": ["The remaining notes are on the crystal's structure and ground state.", "The magnetic order is undecided, since the lowest states are too close to rank with confidence."]}, "run_times": {"this_property": ["Our DFT code, r²SCAN single point with Bader charges (12 atoms, 480 k-points, spin-polarised): 91 s on 16 vCPUs (Intel Xeon)."]}}